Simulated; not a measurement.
{"formula": "Sb2S3", "space_group": "P-1", "property": "point defect", "of": {"defect": "interstitial H"}, "method": {"name": "HSE06 supercell at one k-point, with the atoms held where r²SCAN+rVV10 left them after a search in PBEsol, and corrected for its size", "program": "VASP 6.6.1, with our DFT code for the band gap and the permittivities, and pydefect 0.10.1 for the correction", "known_error": "Hydrogen's levels were 0.09 eV from measured ones on average in eight semiconductors."}, "notes": ["Charges from +1 to −1 were calculated, in a supercell of 60 atoms whose images lie 10.9 Å apart. There, at one mean-value k-point, away from Γ, VASP relaxed twelve defect structures with PBEsol, and then, with r²SCAN+rVV10, the best at each charge that the defect held. A relaxation stops, often at its first step in the second functional, once it is predicted to gain under 4 meV more in the first or 8 meV in the second, and that gain is counted. One that runs out of steps may have up to 50 meV left. The size correction (after Kumagai and Oba) uses a static permittivity of 8.0 to 12.2 by axis.", "Only its likeliest places were calculated, so a lower one may have been missed. Only the nearest neighbours are listed, so longer bonds may be left out.", "The remaining notes are on the crystal's structure and ground state.", "The gap in r²SCAN+rVV10 is typically 20 to 30% too narrow, by our tests."], "caution": "Some of these results are doubtful; see the notes after them.", "structure": {"cell": {"a": 6.211, "b": 8.804, "c": 10.501, "alpha": 100.19, "beta": 97.85, "gamma": 89.09}, "sites": [["Sb", "2i", 0.0624, 0.1378, 0.1507], ["Sb", "2i", 0.1632, 0.8184, 0.3454], ["Sb", "2i", 0.42, 0.6965, 0.6632], ["Sb", "2i", 0.3882, 0.3664, 0.8343], ["S", "2i", 0.0593, 0.0904, 0.3766], ["S", "2i", 0.0383, 0.27, 0.8752], ["S", "2i", 0.2321, 0.394, 0.2366], ["S", "2i", 0.2777, 0.4308, 0.6141], ["S", "2i", 0.3106, 0.7678, 0.8841], ["S", "2i", 0.4879, 0.892, 0.2608]], "relaxed_in": "r²SCAN+rVV10", "starting_structure": "a guess, made by putting other elements into another crystal's structure, and relaxing or resizing it with learned potentials"}, "values": {"host_band_gap_eV": 2.44, "stable_charges": [1, -1], "transition_levels": [{"charges": "+1/-1", "above_valence_band_eV": 1.59, "below_conduction_band_eV": 0.85}]}, "ground_state": {"method": "r²SCAN+rVV10", "program": "our DFT code", "energy_above_hull_meV_per_atom": 39, "magnetic_order": "none"}, "notes_on_the_results": {"notes": ["VASP then ran HSE06 on four of the defect's structures and on the perfect cell, with the atoms held. Those are the states that were stable in r²SCAN or might become so, and the hybrid hasn't tested any other charge. The valence-band top is the perfect cell's highest level, moved by r²SCAN's step from its k-point to the true top, and the gap of 2.4 eV is HSE06's by our DFT code. These values leave out spin–orbit coupling, which narrows the ground state's gap by 0.03 eV.", "As the Fermi level rises through the gap, the defect's charge goes from +1 to −1. (+1/−1) lies 1.59 eV above the valence-band top and 0.85 eV below the conduction-band bottom. It takes more than one electron at once (negative U), and there the charge 0 lies 0.12 eV higher.", "Counting from the valence-band top, the study from r²SCAN+rVV10's energies, in the same gap, has (+1/−1) at 1.51 eV.", "At a charge of +1, it has 1 S at 1.37 Å. At a charge of −1, it has 1 Sb at 1.73 Å, and one Sb atom has moved 0.8 Å towards it.", "HSE06 often makes so wide a gap too narrow, by a few tenths of an eV or, in the widest, by over 2 eV, so levels may lie further from one edge or both than is given, and one just inside the true gap may be missed.", "The remaining notes are on the crystal's structure and ground state.", "The crystal lies 39 meV per atom above another structure of this formula, one from the Materials Project in space group Pnma, whose strongest bonds, judged by their lengths, form chains."]}, "run_times": {"this_property": ["Our DFT code, r²SCAN single point (20 atoms, 24 k-points): 18 s on 4 vCPUs (AMD EPYC).", "Our DFT code, r²SCAN single point (20 atoms, 72 k-points): 14 s on 16 vCPUs (AMD EPYC).", "Our DFT code, r²SCAN single point with band energies, 3 runs (20 atoms, 24 k-points): from 9 s (bands at 15 k-points) to 14 s (bands at 45 k-points) on 16 vCPUs (AMD EPYC), summing to 36 s.", "Our DFT code, HSE06 single point with band energies (20 atoms, 24 k-points, bands at 4 k-points): 4.2 min on 32 vCPUs (AMD EPYC).", "Our DFT code, r²SCAN single point with band energies (20 atoms, 40 k-points, bands at 4 k-points): 11 s on 16 vCPUs (AMD EPYC).", "Our DFT code, r²SCAN DFPT Γ-point phonons, permittivity and Born charges with their ground state (20 atoms, 36 k-points, further k-points of its own for the field's response): 2.2 min on 16 vCPUs (AMD EPYC).", "pydefect, finite-size charge corrections, 22 runs: 2 to 4 s each on 4 vCPUs, summing to 56 s.", "Its runs, timed or not, include those on the perfect crystal, and the semilocal search for the defect's structures."]}}